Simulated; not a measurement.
{"material": "amorphous Sb₅₅In₁₃Se₃₂", "family": "infrared chalcogenide glasses", "design": {"base": "Sb", "second": "Se", "second_percent": 32, "third": "In", "third_percent": 13, "fourth": null, "fourth_percent": 0}, "nominal_atomic_percent": {"In": 13.0, "Sb": 55.0, "Se": 32.0}, "method": "A learned potential (a NEP) cooled 6 melts of about 100 atoms (starting temperature 1200 K) at 2.1 K/ps, under 0.3 GPa, and another, PET-MAD, annealed them. r²SCAN+rVV10 then relaxed each glass's atoms and volume at 0 K. The melts were cooled under a load, which was chosen to bring six trial glasses near their measured densities. So fast a quench leaves more disorder than a real glass has, and the composition may really crystallise or unmix. The cells were relaxed in r²SCAN+rVV10 at one k-point, without spin, first by VASP and then more tightly by our DFT code, which moved a cell's atoms by up to 0.45 Å. The density, the neighbours, the spectrum and HSE06's levels are our DFT code's, of the cells as it left them. The moduli, the formation energy and any dielectric constant are VASP's, of the cells as VASP had left them. A cell counts as relaxed if no force is over 0.15 eV/Å. A learned potential proposes how the ions follow a strain or a field, and directions in which it slides are pinned. That can leave one cell's modulus a fifth too high. The moduli are Voigt's averages, an upper bound. Neighbours are counted within 0.4 Å of the sum of their covalent radii but not across four-membered rings, and their means are over the atoms. The mean bond length averages each kind of bond's median. The formation energy is from the elements' crystals and molecules, whose runs had their own cutoff and k-meshes, with no correction. The electrons' responses are plain r²SCAN's. The spectrum is our DFT code's, of independent electrons on a 2×2×2 mesh, with the empty bands raised by HSE06's shift. Tauc's line is fitted where α is 100,000 to 400,000 per cm. The index is at 1550 nm, from that spectrum alone. The index leaves out the defects' absorption, below the Tauc gap or under 0.25 eV in r²SCAN. A nearly gapless cell's index can be a fifth from the others'. In plain r²SCAN the mean gap of the cells is 0.35 eV at Γ, but 0.06 eV on the spectrum's mesh, so a gap at Γ can overstate a cell's band gap.", "check_against_measurements": {"summary": "Against measurements on chalcogenide films and glasses, this method's mean error, and its root-mean-square error in a change, were: density 3% low and 4% (32 cases, and 1 with no value); Young's modulus 14% low and 20% (32 cases); index 7% high and 11% (18 cases); dielectric constant κ 4% high and 24% (8 cases, and 2 with no value); Tauc gap 22% low and 29% (27 cases). Over amorphous materials of all sorts, they were 1% high and 2% for 50 bond lengths, and 1% high and 13% for 53 coordination numbers. Between like materials the Tauc gap did no better than predicting no change. There were too few cases to judge dielectric constant κ. No formation energy or thermal conductivity was compared. The check didn't have our DFT code's relaxation, spectra and levels, so the errors with those are untested.", "properties": {"density": {"bar": "met", "least_change_taken_as_resolved": "10%"}, "Young's modulus": {"bar": "missed, with an error in a change of 20%, against a bar of 13% and 44% for predicting no change", "least_change_taken_as_resolved": "22%"}, "refractive index": {"bar": "missed, with an error in a change of 11%, against a bar of 3.5% and 22% for predicting no change", "least_change_taken_as_resolved": "13%"}, "mean bond length": {"bar": "missed, with an error in a change of 2.7% among films, against a bar of 2% and 22% for predicting no change", "least_change_taken_as_resolved": "4%"}, "mean coordination number": {"bar": "missed, with an error in a change of 13% (15% among films), against a bar of 10% and 69% for predicting no change", "least_change_taken_as_resolved": "17%"}}, "failed": {"Tauc gap, between like materials": "an error in a change of 29%, against a bar of 9% and 24% for predicting no change"}}, "caution": "Some of these results are doubtful; see the notes after them.", "density_g_per_cm3": {"mean": 5.88, "standard_error": 0.011, "cells": 5}, "youngs_modulus_gpa": null, "refractive_index": {"mean": 5.018, "standard_error": 0.059, "cells": 5}, "tauc_gap_ev": {"mean": 0.293, "standard_error": 0.084, "cells": 5}, "mean_coordination": {"mean": 3.16, "standard_error": 0.046, "cells": 5}, "mean_bond_length_angstrom": {"mean": 2.795, "standard_error": 0.002, "cells": 5}, "formation_energy_ev_per_atom": {"mean": -0.123, "standard_error": 0.003, "cells": 5}, "reuss_lower_bound_on_youngs_modulus_gpa": null, "neighbours": {"In": {"In": {"number": 0.062, "median_distance_angstrom": 2.964}, "Sb": {"number": 1.062, "median_distance_angstrom": 2.926}, "Se": {"number": 3.108, "median_distance_angstrom": 2.706}}, "Sb": {"In": {"number": 0.251, "median_distance_angstrom": 2.926}, "Sb": {"number": 2.305, "median_distance_angstrom": 2.911}, "Se": {"number": 0.727, "median_distance_angstrom": 2.655}}, "Se": {"In": {"number": 1.262, "median_distance_angstrom": 2.706}, "Sb": {"number": 1.25, "median_distance_angstrom": 2.655}}}, "spectrum": {"note": "Near and below the gap it includes the defect states that so fast a quench leaves. There one cell's transition can dominate, and so coarse a mesh can exaggerate it. Points that those lowest transitions dominate are left out.", "photon_energy_ev": [0.8, 1.3, 1.8, 2.3, 2.8, 3.3], "epsilon_2": [12.169, 15.652, 18.428, 19.258, 18.869, 17.032]}, "each_cells_hse06_gap_between_levels_at_gamma_ev": [0.456, 0.424, 0.6, 0.426, 0.501], "hse06_shift_of_the_spectrum_ev": 0.202, "each_cells_refractive_index": [5.023, 4.987, 5.261, 4.943, 4.945], "notes_on_the_results": {"why_null": "Values of youngs_modulus_gpa and reuss_lower_bound_on_youngs_modulus_gpa that aren't known to be sound are left out.", "remarks": ["5 of the 6 melts showed Bragg peaks at first, and ended amorphous only when cooled again, faster.", "1 of the 6 melts ended with crystallites or stacked layers, and is left out.", "Cell 1 gave no response to a field. As VASP had left it, its gap in r²SCAN is under 0.25 eV, which is too narrow for a finite field.", "Cell 2 gave no response to a field. The electrons didn't reach self-consistency.", "Cell 3 gave no response to a field. As VASP had left it, its gap in r²SCAN is under 0.25 eV, which is too narrow for a finite field.", "HSE06's highest filled and lowest empty levels at Γ may be a defect's.", "HSE06's shift is how much further apart it puts the six levels on each side of the gap, on average, than r²SCAN does.", "Tauc's line is fitted to the cells' mean r²SCAN spectrum of independent electrons, raised by HSE06's shift, where α is 100,000 to 400,000 cm⁻¹.", "The cells that have a spectrum have a mean density of 5.880 g/cm³.", "These cells' mean spectrum absorbs at the index's wavelength (α is about 100,000 cm⁻¹), so that figure is the real part."]}, "run_times": ["melt and quench on a learned NEP in LAMMPS, and an anneal on PET-MAD-S 1.6, 6 runs (100 atoms): 1,176 to 1,352 s each on 4 vCPUs (AMD EPYC).", "r²SCAN+rVV10 relaxation in our DFT code, 5 runs (100 atoms): 92 to 144 s each on 8 vCPUs (AMD EPYC).", "r²SCAN optical spectrum and HSE06 levels in our DFT code, 5 runs (100 atoms): 113 to 178 s each on 16 vCPUs (AMD EPYC)."]}